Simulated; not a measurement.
{"molecule": "LaBr3", "what": "The cross section and rate for the ionisation of lanthanum tribromide by electrons, with its polarisability, in the gas", "formula": "Br3La", "about": "Each species is calculated as one molecule in vacuum, in its lowest form found. Molecules are chosen to fill series, and some have never been made.", "series": ["The ions of MBr3, in the gas", "The ions of LaX3, in the gas", "The ions of LaCp₃₋ₙBrₙ, in the gas", "The ions of LaCl₃₋ₙBrₙ, in the gas", "The ions of LaBrₙ, in the gas", "The ions of LaBr₃₋ₙ(NH2)ₙ, in the gas"], "method": {"structure": "The lowest form found of the neutral, a singlet, from starts that the learned potential OrbMol-v2 proposed. It was relaxed in ωB97X-D3(BJ), in PySCF.", "cross_section": "The binary-encounter-Bethe (BEB) model of Kim and Rudd (Phys. Rev. A 50, 3954), a formula with no fitted constant, on the binding and kinetic energies of Hartree–Fock orbitals from PySCF 2.15.1. Those are in def2-TZVP. The level with the largest share (93%) of the orbital that ωB97X-D3(BJ)'s ion lacks is moved to ωB97M-V's vertical ionisation energy, as is any that lies above that, and the others keep Hartree–Fock's energies, which are often too deep. The rates depend strongly on those levels, so they're rougher than the peak. It's the total over all the ions that a collision gives, but leaves out excitation followed by autoionisation. Orbitals of like energies are listed together. Atoms beyond Ne have that basis uncontracted, and SBKJC core potentials, after Huo and Kim (Chem. Phys. Lett. 319, 576). Ionisation from those cores is left out.", "on_G₀W₀'s_levels": "The same sum, on ωB97X-D3(BJ)'s orbitals in that basis, with their binding energies from PySCF's G₀W₀ (density-fitted, by analytic continuation), and with no level moved. Each estimates a band of the photoelectron spectrum, without spin–orbit coupling, though beyond about 20 eV a real band often breaks up into satellites. Levels that DFT puts deeper than 40 eV only keep DFT's energies, and are marked so. A level's make-up is Löwdin's, in the free atoms' orbitals.", "dipole_and_polarisability": "ωB97M-V without its VV10 term, in PySCF, with all electrons in x2c-TZVPPall and diffuse functions. The polarisability is the electronic part alone, from the dipole in small static fields."}, "checks_against_measurements": ["On 1 measured peak cross section of a transition metal's compound, BEB on Hartree–Fock's levels is off by 0.30 Å² (2.0%), but that is too few to judge. BEB on G₀W₀'s levels is off by 9.7%.", "The rates, and the cross sections away from the peak, aren't checked.", "On 23 measured first photoelectron bands of transition metals' compounds (mostly closed shells), G₀W₀ is off by a mean of 0.25 eV (2.6%) and at most 0.7 eV, which passes the limit of 5% that was set beforehand. Their deeper levels aren't checked.", "On 16 measured polarisabilities (of hydrides, halides, three metallocenes and OsO4), ωB97M-V is off by a mean of 0.31 Å³ (3.6%), which passes the limit of 6% that was set beforehand, as do its trends. It had no case like this one, so this counts as unchecked."], "vertical_ionisation_energy_eV": {"ωB97M-V": 10.49, "PBE0-D3(BJ)": 9.96, "r²SCAN-D4": 9.69, "B2GP-PLYP-D3(BJ)": 10.43, "CCSD(T)": 10.52}, "Hartree–Fock_orbitals_[binding_eV,kinetic_eV,electrons]": [[11.2, 18.2, 6, "moved to the ionisation energy"], [11.3, 17.0, 2], [11.5, 16.6, 4], [12.1, 18.2, 4], [12.4, 18.3, 2], [26.5, 17.7, 4], [27.3, 13.5, 2], [29.8, 24.4, 2], [30.5, 19.9, 4], [50.6, 17.1, 2]], "BEB_cross_section_Å²": {"12 eV": 0.94, "15 eV": 4.4, "20 eV": 8.93, "30 eV": 13.7, "50 eV": 17.0, "70 eV": 17.1, "100 eV": 15.9, "200 eV": 11.9, "500 eV": 6.65, "1000 eV": 3.95}, "its_peak": {"eV": 61, "Å²": 17.2}, "BEB_rate_coefficient_for_Maxwellian_electrons_m³_per_s": {"kT = 2 eV": {"value": 6.2e-16, "with_the_methods'_highest_and_lowest_ionisation_energies": [6.1e-16, 8.5e-16]}, "kT = 3 eV": {"value": 5.1e-15, "with_the_methods'_highest_and_lowest_ionisation_energies": [5.1e-15, 6.3e-15]}, "kT = 5 eV": {"value": 3.1e-14, "with_the_methods'_highest_and_lowest_ionisation_energies": [3.1e-14, 3.6e-14]}, "kT = 10 eV": {"value": 1.4e-13, "with_the_methods'_highest_and_lowest_ionisation_energies": [1.4e-13, 1.6e-13]}}, "on_G₀W₀'s_levels": {"G₀W₀_levels_[binding_eV,kinetic_eV,electrons,make-up]": [[10.6, 18.1, 8, "98% Br 4p"], [11.0, 16.8, 4, "88% Br 4p"], [11.4, 18.2, 4, "80% Br 4p"], [11.7, 18.4, 2, "87% Br 4p"], [22.7, 16.6, 4, "83% Br 4s"], [23.5, 13.7, 2, "87% Br 4s"], [27.5, 21.3, 4, "85% La 5p"], [27.5, 24.5, 2, "99% La 5p"], [45.8, 17.3, 2, "98% La 5s", "DFT's"]], "BEB_cross_section_Å²": {"12 eV": 1.34, "15 eV": 5.11, "20 eV": 9.82, "30 eV": 15.1, "50 eV": 18.5, "70 eV": 18.5, "100 eV": 17.2, "200 eV": 12.7, "500 eV": 7.09, "1000 eV": 4.2}, "its_peak": {"eV": 60, "Å²": 18.7}, "BEB_rate_coefficient_for_Maxwellian_electrons_m³_per_s": {"kT = 2 eV": 7.3e-16, "kT = 3 eV": 5.9e-15, "kT = 5 eV": 3.5e-14, "kT = 10 eV": 1.6e-13}, "agreement": "Its first level, at 10.58 eV, is within 1% of ωB97M-V's vertical ionisation energy without its spin–orbit shift. Its peak is 8% above that on Hartree–Fock's levels, and its rate at kT = 3 eV is 16% above theirs."}, "in_ωB97M-V": {"dipole_moment_D": 1.51, "mean_polarisability_Å³": 16.7}, "atoms_in_ωB97X-D3(BJ)_Å": "La 0.000 0.000 0.000; Br 0.607 1.445 -2.235; Br 2.003 -0.705 1.715; Br -2.411 -1.271 0.149", "run_times": ["ωB97X-D3(BJ) relaxations of a neutral species, with its vibrations, and its single points in four functionals and with spin–orbit coupling, and its ions at that structure, its Hartree–Fock orbitals and its dipole in small fields, in PySCF (4 atoms): 741 s on 8 vCPUs (AMD EPYC).", "ωB97X-D3(BJ) single points of a neutral and its cation, with the neutral's Hartree–Fock orbitals and G0W0 levels, in PySCF (4 atoms): 136 s on 4 vCPUs (AMD EPYC)."]}